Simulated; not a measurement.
{"formula": "La2Ag3Ga4Al", "space_group": "P-4m2", "property": "electric field gradients and quadrupole couplings", "method": {"name": "r²SCAN", "program": "dft", "known_error": "In our tests on 74 crystals, 83 quadrupole couplings of various elements lay typically 10% from the measured ones, and within 25% four times in five, though small ones can be far off."}, "notes": ["The gradients are for atoms at rest. Vzz is the tensor's principal value of largest size. A coupling is the size of eQVzz/h, for the isotope's tabulated quadrupole moment Q (Stone, IAEA, INDC(NDS)-0833, 2021). A site's number counts its element's sites in the structure's order."], "values": {"sites": {"La": {"Vzz_1e21_V_per_m2": 6.28, "asymmetry": 0.36, "isotope": "139La", "quadrupole_coupling_size_MHz": 31.3, "highest_NQR_line_MHz": 6.61}, "Ag1": {"Vzz_1e21_V_per_m2": -3.74, "asymmetry": 0.0}, "Ag2": {"Vzz_1e21_V_per_m2": -0.45, "asymmetry": 0.2}, "Ga1": {"Vzz_1e21_V_per_m2": -6.34, "asymmetry": 0.0, "isotope": "69Ga", "quadrupole_coupling_size_MHz": 26.2, "highest_NQR_line_MHz": 13.1}, "Ga2": {"Vzz_1e21_V_per_m2": -5.39, "asymmetry": 0.0, "isotope": "69Ga", "quadrupole_coupling_size_MHz": 22.3, "highest_NQR_line_MHz": 11.2}, "Ga3": {"Vzz_1e21_V_per_m2": 0.85, "asymmetry": 0.35, "isotope": "69Ga", "quadrupole_coupling_size_MHz": 3.53, "highest_NQR_line_MHz": 1.8}, "Al": {"Vzz_1e21_V_per_m2": -1.48, "asymmetry": 0.0, "Vzz_axis": "along c", "isotope": "27Al", "quadrupole_coupling_size_MHz": 5.23, "highest_NQR_line_MHz": 1.57}}}, "structure": {"cell": {"a": 4.359, "c": 11.012}, "sites": [["La", "2g", 0, 0.5, 0.25], ["Ag", "1a", 0, 0, 0], ["Ag", "2g", 0, 0.5, 0.6324], ["Ga", "1c", 0.5, 0.5, 0.5], ["Ga", "1d", 0, 0, 0.5], ["Ga", "2g", 0, 0.5, 0.8637], ["Al", "1b", 0.5, 0.5, 0]], "relaxed_in": "r²SCAN", "starting_structure": "a calculated one from the Alexandria database"}, "ground_state": {"method": "r²SCAN", "program": "dft", "energy_above_hull_meV_per_atom": 51, "magnetic_order": "none"}, "notes_on_the_results": {"notes": ["By Löwdin's projections, Al's p orbital along the axis of Vzz holds 0.77 electrons, and the two across it 0.73 each on average. These counts move charge from anions to cations, so they compare only between sites with like neighbours, and to about 0.03 electron. In our tests an imbalance of under 0.2 electron followed the gradient poorly.", "At La, Ag1, Ag2, Ga1, Ga2 and Ga3, a coarser mesh of k-points may change the gradient by up to a quarter, or by 0.04 × 10²¹ V/m² where it is small."]}, "run_times": {"this_property": ["r²SCAN single point with electric field gradients, 2 runs (10 atoms): 20 s (968 k-points) and 34 s (1,960 k-points) on 16 vCPUs (AMD EPYC).", "r²SCAN single point (10 atoms, 384 k-points): 43 s on 4 vCPUs (AMD EPYC).", "Together these used 17 vCPU-minutes."]}}